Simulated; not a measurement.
{"formula": "Sr4In3Ge", "space_group": "Pmm2", "property": "magnetic ground state among collinear orders", "method": {"name": "r²SCAN", "program": "dft", "known_error": "On metals with no moment on V to Ni or in an f shell in our tests, it told rightly whether a magnet has a net moment or is an antiferromagnet in 4 of 7, gave moments to 7 of 18 that have no magnetic order, and made weak magnets' moments several times too large. Its competing phases and elements may have used any of our builds. Put on one zero, their energies agreed within 0.13 meV per atom in nine of ten, but about one magnetic run in fifty ended in another state."}, "notes": ["The moments are spins alone, and a site's is that within a sphere whose radius is about 0.4 of its atom's shortest bond.", "A label such as In1 counts that element's sites, in the structure's order."], "caution": "Some of these results are doubtful; see the notes after them.", "values": {"magnetic_order": "antiferromagnetic", "kind_of_order_is_decided_in_this_method": true, "net_moment_μB_per_formula_unit": 0.0, "site_moments_μB": {"In1": [0.1, -0.1], "In3": [0.1, -0.1]}, "list_of_orders": [{"order": "the ground state's order", "energy_meV_per_magnetic_atom": -18.4}, {"order": "no moments", "energy_meV_per_magnetic_atom": 0}]}, "structure": {"cell": {"a": 4.679, "b": 4.73, "c": 12.388}, "sites": [["Sr", "1a", 0, 0, 0], ["Sr", "1b", 0, 0.5, 0.4899], ["Sr", "1c", 0.5, 0, 0.2658], ["Sr", "1d", 0.5, 0.5, 0.7905], ["In", "1a", 0, 0, 0.7106], ["In", "1b", 0, 0.5, 0.201], ["In", "1c", 0.5, 0, 0.5641], ["Ge", "1d", 0.5, 0.5, 0.0638]], "relaxed_in": "r²SCAN", "starting_structure": "a calculated one from the Alexandria database"}, "ground_state": {"method": "r²SCAN", "program": "dft", "energy_above_hull_meV_per_atom": 22}, "notes_on_the_results": {"notes": ["By their coarse meshes of k-points, the list's energies can be several meV off.", "Spins are opposed in all of the In1–In3 pairs at 2.96 Å. The spins form alternating (210) layers, 2.1 Å apart. Only some starts reach its moments, and DFT often gives such a metal moments that the real one lacks, so this one's may not be real.", "This is the lowest state found from seven collinear starts. The list's distances and energies, per magnetic atom, are from rougher runs with fewer k-points, on the structure relaxed from parallel spins. With the two compared states relaxed and with the full k-points, this state lies 24 meV per magnetic atom below the state without moments. The atoms that count as magnetic here are 2/3 of the In."]}}